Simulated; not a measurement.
{"formula": "Cs4Au3", "space_group": "I-43d", "property": "plasma frequency and Fermi velocity", "method": {"name": "r²SCAN", "program": "The DFT code and BoltzTraP2 26.3.1", "known_error": "In our tests on 28 metals, its plasma frequencies missed the measured ones by 13% in the median and were mostly too high, most of all in the magnets Fe and FeSn, at 1.7 and 2.6 times the measured."}, "notes": ["BoltzTraP2 interpolated the bands from 104 irreducible k-points. The sums over the Fermi surface are at 300 K, without spin–orbit coupling. The plasma frequency is Drude's, unscreened. All electrons are taken to have one mean free path λ, which isn't calculated. Correlations that make electrons heavier are left out."], "values": {"plasma_frequency_eV": 1.4, "rms_fermi_velocity_1e5_m_per_s": 1.63, "resistivity_times_mean_free_path_1e-16_ohm_m2": 44.8}, "structure": {"cell": {"a": 10.806}, "sites": [["Cs", "16c", 0.0731, 0.0731, 0.0731], ["Au", "12a", 0.375, 0, 0.25]], "relaxed_in": "r²SCAN", "starting_structure": "a calculated one from the Alexandria database"}, "ground_state": {"method": "r²SCAN", "program": "dft", "energy_above_hull_meV_per_atom": 14, "magnetic_order": "none"}, "notes_on_the_results": {"notes": ["On their own k-mesh, these sums have 1.27 states per eV and atom at the Fermi level."]}, "run_times": {"this_property": ["r²SCAN single point with band energies (14 atoms, 5×5×5 k-mesh, bands at 10 k-points): 49 s on 4 vCPUs (Intel Xeon).", "r²SCAN single point with band energies, 6 runs (14 atoms, 5×5×5 k-mesh): from 16 s (bands at 20 k-points) to 3.8 min (bands at 320 k-points) on 16 vCPUs, summing to 8.7 min.", "BoltzTraP2, band interpolation and Boltzmann transport, 4 runs (14 atoms): from 3 s (4 bands, 10 irreducible k-points) to 4 s (5 bands, 20 irreducible k-points) on 4 vCPUs (AMD EPYC), summing to 13 s.", "Together these used 2.4 vCPU-hours."]}}